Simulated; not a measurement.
{"series": "Loss of X from Al(NEtMe)X2 as a radical, in the gas", "what_changes": "the ligand X", "about": "These values are gathered from the members' own records, and the series may have further members that aren't given here. A pair of members is compared in the methods that have both. The methods disagree on it if two put it in opposite orders, each by more than any stated margin, and it's otherwise too close to tell if one is within that margin. Signs are counted likewise. A percentage is null where the mean size is within the margin. Agreement between methods doesn't show that they're right.", "quantities": [{"quantity": "the reaction's enthalpy at 298 K, in kJ/mol", "methods_and_checks": ["Single points, in Gaussian bases, on PBE0-D3(BJ) structures, with shared vibrational and spin–orbit terms. CCSD(T) is in a triple-zeta basis, with MP2's correction to quadruple zeta. A member may never have been made. The check that follows covers only the members that are marked as within it. On 36 measured main-group bond enthalpies (nearly all to H, halogens or alkyls, and none of them to Ga or In), ωB97M-V is off by a mean of 10 kJ/mol (3.1%), and passes the marks that were set beforehand."], "members": [{"member": "AlH2(NEtMe) (X = H)", "ωB97M-V": 367.3, "PBE0-D3(BJ)": 336.4, "r²SCAN-D4": 339.2, "ωB97M(2)": 361.4, "CCSD(T)": 360.4}, {"member": "AlMe2(NEtMe) (X = Me)", "ωB97M-V": 362.5, "PBE0-D3(BJ)": 335.2, "r²SCAN-D4": 321.9, "ωB97M(2)": 354.4, "CCSD(T)": 347.2}, {"member": "AlCl2(NEtMe) (X = Cl)", "ωB97M-V": 505.4, "PBE0-D3(BJ)": 481.1, "r²SCAN-D4": 484.1, "ωB97M(2)": 494.5, "CCSD(T)": 492.9}], "agreement": {"margin": 4.0, "all methods": {"on_each_member's_sign": {"agree": 3, "disagree": 0}, "on_each_pair's_order": {"agree": 2, "disagree": 0, "too_close_to_tell": 1}}, "PBE0-D3(BJ) against ωB97M-V": {"on_each_member's_sign": {"agree": 3, "disagree": 0}, "on_each_pair's_order": {"agree": 2, "disagree": 0, "too_close_to_tell": 1}, "mean_difference": -27.5, "mean_absolute_difference_as_percent_of_the_mean_size": 6.7, "mean_absolute_difference_in_changes_between_members_as_percent_of_their_mean_size": 4.6}, "r²SCAN-D4 against ωB97M-V": {"on_each_member's_sign": {"agree": 3, "disagree": 0}, "on_each_pair's_order": {"agree": 3, "disagree": 0}, "mean_difference": -30.0, "mean_absolute_difference_as_percent_of_the_mean_size": 7.3, "mean_absolute_difference_in_changes_between_members_as_percent_of_their_mean_size": 13.5}, "ωB97M(2) against ωB97M-V": {"on_each_member's_sign": {"agree": 3, "disagree": 0}, "on_each_pair's_order": {"agree": 3, "disagree": 0}, "mean_difference": -8.3, "mean_absolute_difference_as_percent_of_the_mean_size": 2.0, "mean_absolute_difference_in_changes_between_members_as_percent_of_their_mean_size": 3.5}, "CCSD(T) against ωB97M-V": {"on_each_member's_sign": {"agree": 3, "disagree": 0}, "on_each_pair's_order": {"agree": 3, "disagree": 0}, "mean_difference": -11.6, "mean_absolute_difference_as_percent_of_the_mean_size": 2.8, "mean_absolute_difference_in_changes_between_members_as_percent_of_their_mean_size": 5.9}}}, {"quantity": "the length of the bond that breaks, in Å", "methods_and_checks": ["Relaxed in PBE0-D3(BJ), in the DFT code. On 33 measured gas-phase bond lengths, PBE0-D3(BJ) is off by a mean of 0.009 Å (0.5%), and passes the marks that were set beforehand."], "members": [{"member": "AlH2(NEtMe) (X = H)", "PBE0-D3(BJ)": 1.583}, {"member": "AlMe2(NEtMe) (X = Me)", "PBE0-D3(BJ)": 1.956}, {"member": "AlCl2(NEtMe) (X = Cl)", "PBE0-D3(BJ)": 2.085}]}]}